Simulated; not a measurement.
{"formula": "BaRhOF4", "space_group": "Pbcm", "property": "dielectric response", "method": {"name": "PBEsol+U (U = 3.5 eV on Rh) perturbation theory, at 0 K, in its magnetic order", "program": "dft", "known_error": "In our tests of PBEsol on magnetic insulators, nearly all with a U, the electronic permittivity was typically 17% above the measured one (17 crystals, whose mean errors ran from 5 to 40%), and the static one typically 15% off, mostly too high, and at worst by about 43% (19, many measured at room temperature), but no tested crystal had a moment on a 4d or 5d metal."}, "notes": ["HSE06, or a U, can also open a gap in a crystal that is really a metal, and an insulator's response then doesn't apply to it.", "The remaining notes are on the crystal's structure and ground state.", "Without a U, r²SCAN can turn an insulating oxide or halide with moments into a metal.", "r²SCAN can give a metal moments that are too large, or that the real one lacks, and can choose the wrong order."], "caution": "Some of these results are doubtful; see the notes after them.", "structure": {"cell": {"a": 5.227, "b": 13.775, "c": 5.483}, "sites": [["Ba", "4d", 0.236, 0.0928, 0.25], ["Rh", "4d", 0.1946, 0.8242, 0.25], ["O", "4c", 0.9574, 0.25, 0], ["F", "4d", 0.1095, 0.4112, 0.25], ["F", "4d", 0.4852, 0.2548, 0.25], ["F", "8e", 0.3248, 0.5806, 0.5059]], "relaxed_in": "r²SCAN", "starting_structure": "a guess, made by putting other elements into another crystal's structure, and relaxing or resizing it with learned potentials"}, "values": {"static_permittivity": null, "electronic_permittivity": null, "ionic_permittivity": null, "refractive_index": null, "principal_refractive_indices": null, "birefringence": null, "reflectance_below_the_gap": null, "electronic_polarisability_Å3_per_formula_unit": null, "static_permittivity_tensor": null, "electronic_permittivity_tensor": null, "born_charges_e": null, "infrared_active_frequencies_cm-1": null, "permittivity_that_each_adds": null, "other_optical_frequencies_cm-1": null, "highest_polar_longitudinal_frequency_cm-1": null}, "ground_state": {"method": "r²SCAN", "program": "dft", "energy_above_hull_meV_per_atom": 0, "magnetic_order": "ferromagnetic", "kind_of_order_is_decided_in_this_method": false}, "notes_on_the_results": {"notes": ["In r²SCAN the gap is under 0.3 eV, so the crystal was relaxed again in PBEsol+U, with a U of 3.5 eV on Rh. These results are for that crystal, and the structure that is given is the one from which it began. The new cell is 0.8% smaller, and its gap on the k-mesh is 0.17 eV.", "The numbers that follow are only as calculated, and are too unsure to count as results. In PBEsol+U the least direct gap is only 0.22 eV, under our limit of 0.3 eV, below which the response to a field may not be converged.", "Electronic permittivity ε∞, with the ions held: 3.41 along a, 3.92 along b and 35.92 along c, with a mean of 14.41. Well below the gap and above the vibrations, the mean gives a refractive index of 3.796, and the birefringence is 4.147. The least direct gap is only 0.22 eV in PBEsol+U, whose gaps are usually too narrow, so the electronic permittivity and the figures that grow with it may be too large. In our tests r²SCAN's ε∞ was 7% above measurement in GaAs, but 29% in Cu₂O, whose band edge has d states.", "Born charges in e, as means over directions: Ba +2.94 (principal values +2.71, +2.89 and +3.23), Rh +1.90 (principal values +0.78, +2.28 and +2.63), O −0.64 (principal values −3.87, −0.59 and +2.53), F1 −0.77 (principal values −1.77, −0.65 and +0.13), F2 −0.97 (principal values −1.87, −0.64 and −0.39), F3 −1.23 (principal values −2.47, −0.81 and −0.42).", "Static permittivity, with the ions free and the cell held: 9.11 along a, 10.8 along b and 151 along c, with a mean of 56.9. Of the 42.5 that the ions add to the mean permittivity, 20.3 comes from the vibration at 51 cm⁻¹ (kinetic energy 47% F and 40% O) and 13.2 from that at 62 cm⁻¹ (59% F and 31% Ba). The polar vibrations' mean frequency, weighted by what each adds and taken over inverse squares, is 60 cm⁻¹.", "Optical vibrations at Γ, without the longitudinal shift, run from 40 to 721 cm⁻¹, and number 81. The lowest optical vibration's kinetic energy is 41% Rh, 36% F and 14% O, and the highest one's 93% O. With the field that a long polar wave brings, the highest frequency in any direction is 722 cm⁻¹.", "The crystal has no gap in r²SCAN, and a separate run found one of 0.77 eV in HSE06. That gap is from a start with the d or f orbitals filled another way, which ends 2 meV per atom below the usual start, with no atom moved. A run from such a start needn't keep the magnetic order.", "The remaining notes are on the crystal's structure and ground state.", "The magnetic order is undecided, since the lowest states are too close to rank with confidence.", "The ground state's Fermi level lies about 1.1 eV below a gap of about 1.1 eV, with 4 holes between them for every 28 atoms.", "The ground state leaves out spin–orbit coupling, which is strong on Rh, and can change or remove the moments, and with them the order and any gap."]}, "run_times": {"this_property": ["PBEsol+U single point, 6 runs (28 atoms, 36 k-points, spin-polarised): 37 to 64 s each on 4 vCPUs (Intel Xeon), summing to 4.9 min.", "PBEsol+U single point, 2 runs (28 atoms, spin-polarised): 17 s (100 k-points) and 27 s (128 k-points) on 16 vCPUs (Intel Xeon).", "PBEsol+U search for the lowest filling of the orbitals (28 atoms, 8 k-points, spin-polarised, light settings): 5.8 min on 4 vCPUs (Intel Xeon).", "PBEsol+U relaxation (28 atoms, 100 k-points, spin-polarised, 7 steps): 20 s on 16 vCPUs (AMD EPYC).", "PBEsol+U single point with band energies, 2 runs (28 atoms, 100 k-points, spin-polarised): 29 s (bands at 8 k-points) and 36 s (bands at 85 k-points) on 16 vCPUs (Intel Xeon).", "PBEsol+U DFPT Γ-point phonons, permittivity and Born charges with their ground state (28 atoms, 100 k-points, 336-point k-mesh for the density and further k-points of its own for the field's response, spin-polarised): 12 min on 32 vCPUs (Intel Xeon).", "PBEsol+U DFPT Γ-point phonons with their ground state (28 atoms, 384 k-points, spin-polarised): 44 min on 16 vCPUs (Intel Xeon).", "Together these used 20 vCPU-hours."]}}